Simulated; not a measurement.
{"formula": "Ti4Nb3Pt2", "space_group": "P-3m1", "property": "plasma frequency and Fermi velocity", "method": {"name": "r²SCAN", "program": "The DFT code and BoltzTraP2 26.3.1", "known_error": "In our tests on 28 metals, its plasma frequencies missed the measured ones by 13% in the median and were mostly too high, most of all in the magnets Fe and FeSn, at 1.7 and 2.6 times the measured."}, "notes": ["BoltzTraP2 interpolated the bands from 415 irreducible k-points. The sums over the Fermi surface are at 300 K, without spin–orbit coupling. The plasma frequency is Drude's, unscreened. All electrons are taken to have one mean free path λ, which isn't calculated. Correlations that make electrons heavier are left out."], "values": {"plasma_frequency_eV": 3.4, "rms_fermi_velocity_1e5_m_per_s": 3.62, "resistivity_times_mean_free_path_1e-16_ohm_m2": 16.9, "lowest_plasma_frequency_eV": 2.9, "highest_plasma_frequency_eV": 3.62, "resistivity_times_mean_free_path_along_best_axis_1e-16_ohm_m2": 14.7, "resistivity_times_mean_free_path_along_worst_axis_1e-16_ohm_m2": 24.0}, "structure": {"cell": {"a": 4.448, "c": 8.499}, "sites": [["Ti", "2c", 0, 0, 0.3258], ["Ti", "2d", "1/3", "2/3", 0.1037], ["Nb", "1a", 0, 0, 0], ["Nb", "2d", "1/3", "2/3", 0.4469], ["Pt", "2d", "1/3", "2/3", 0.7779]], "relaxed_in": "r²SCAN", "starting_structure": "a calculated one from the Alexandria database"}, "ground_state": {"method": "r²SCAN", "program": "dft", "energy_above_hull_meV_per_atom": 49, "magnetic_order": "none"}, "notes_on_the_results": {"notes": ["The plasma frequency is 3.62 eV in the ab plane and 2.90 along c, with a root mean square of 3.40. On their own k-mesh, these sums have 0.54 states per eV and atom at the Fermi level.", "The resistivity times λ is 14.7 × 10⁻¹⁶ Ω m² in the ab plane and 24.0 along c, with a harmonic mean of 16.9."]}, "run_times": {"this_property": ["r²SCAN single point with band energies (9 atoms, 375 k-points, bands at 69 k-points): 14 s on 4 vCPUs (Intel Xeon).", "r²SCAN single point with band energies, 4 runs (9 atoms, 375 k-points): from 8 s to 22 s (both of those: bands at 320 k-points) on 16 vCPUs, summing to 60 s.", "BoltzTraP2, band interpolation and Boltzmann transport, 3 runs (9 atoms, 6 bands): from 3 s (69 irreducible k-points) to 5 s (415 irreducible k-points) on 4 vCPUs (Intel Xeon), summing to 12 s.", "Together these used 18 vCPU-minutes."]}}